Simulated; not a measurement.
{"formula": "CaAl2As2O7", "space_group": "R32", "property": "spin–orbit splittings at the band edges", "method": {"name": "r²SCAN with spin–orbit coupling", "program": "dft", "known_error": "In our tests on 11 semiconductors with no atom heavier than tellurium, r²SCAN's split-off energies were typically 5% under the measured ones (in Carrier and Wei, arXiv:cond-mat/0403409), while its gaps are usually too narrow, and its spin splittings have had only one test against measurement (Sakano et al., arXiv:1205.3005)."}, "notes": ["The bands, and so the gap, were made self-consistent with spin–orbit coupling, with no atom moved.", "Coordinates of k are in the reciprocal axes of the conventional cell.", "The remaining notes are on the crystal's structure and ground state.", "The gap in r²SCAN is typically 20 to 30% too narrow, by our tests."], "values": {"r²SCAN_gap_without_the_coupling_eV": 4.69, "r²SCAN_gap_with_the_coupling_eV": 4.69, "valence_top_at": "Γ", "conduction_bottom_at": "near k = (0.34, 0.35, 0.17)", "valence_spin_splitting_meV": 0, "valence_spin_splitting_coefficient_α_eV_Å": "under 0.05", "conduction_spin_splitting_meV": 6}, "structure": {"cell": {"a": 5.112, "c": 22.973}, "sites": [["Ca", "3a", 0, 0, 0], ["Al", "6c", 0, 0, 0.4262], ["As", "6c", 0, 0, 0.2293], ["O", "3b", 0, 0, 0.5], ["O", "18f", 0.0134, 0.3859, 0.9352]], "relaxed_in": "r²SCAN", "starting_structure": "a calculated one from the Open Quantum Materials Database"}, "ground_state": {"method": "r²SCAN", "program": "dft", "energy_above_hull_meV_per_atom": 18, "magnetic_order": "none"}, "notes_on_the_results": {"notes": ["Without the coupling, neither edge is a threefold level that lies clear of the other bands, so no split-off energy is given.", "Spins at the valence edge: the band's two branches lie within 1 meV of each other. Near Γ they have no splitting that is linear in k, or one with a coefficient under 0.05 eV Å.", "Spins at the conduction edge: the band's two branches lie 6.1 meV apart. The edge is a valley away from the k-points at which time reversal makes them meet, so it has no linear coefficient."]}, "run_times": {"this_property": ["r²SCAN+SOC single point with band energies (12 atoms, 49 k-points, with a search for the band edges over many further k-points): 21 s on 16 vCPUs (AMD EPYC)."]}}